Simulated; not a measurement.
{"formula": "In5Sb", "space_group": "Cmmm", "property": "relaxed structure and formation energy", "method": {"name": "r²SCAN", "program": "dft", "known_error": "On alloys and other crystals with few anions or none in our tests, it missed measured formation enthalpies by 0.05 eV per atom and volumes by 1.5% on average. Its competing phases and elements may have used any of our builds. Put on one zero, their energies agreed within 0.13 meV per atom in nine of ten, but about one magnetic run in fifty ended in another state."}, "notes": ["The hull is built from a list of measured and predicted phases of these elements, in the same method. Most of those were relaxed by a learned potential and then loosely by DFT, which in a few left the potential's cell as it was.", "The states at the Fermi level are averaged over about 0.1 eV.", "A label such as In1 counts that element's sites, in the structure's order.", "Our list of phases has no other structure of this formula, so none was compared."], "structure": {"cell": {"a": 3.156, "b": 17.069, "c": 6.094}, "sites": [["In", "2a", 0, 0, 0], ["In", "4i", 0, 0.3321, 0], ["In", "4j", 0, 0.3361, 0.5], ["Sb", "2d", 0, 0, 0.5]], "relaxed_in": "r²SCAN", "before_relaxation": {"source": "a calculated one from the Alexandria database", "space_group": "Amm2", "cell": {"a": 5.747, "b": 3.151, "c": 18.521}, "sites": [["In", "2a", 0, 0, 0], ["In", "2a", 0, 0, 0.3294], ["In", "2a", 0, 0, 0.6627], ["In", "2b", 0.5, 0, 0.236], ["In", "2b", 0.5, 0, 0.9079], ["Sb", "2b", 0.5, 0, 0.5753]]}}, "values": {"formation_energy_eV_per_atom": 0.004, "energy_above_hull_meV_per_atom": 100, "cohesive_energy_eV_per_atom": 2.42, "band_gap_eV": 0.0, "states_at_fermi_level_per_eV_per_atom": 0.51, "unenhanced_sommerfeld_coefficient_mJ_per_K2_per_mol_of_atoms": 1.2, "density_g_per_cm3": 7.04, "volume_Å3_per_atom": 27.36, "magnetic_order": "none", "formation_energy_with_spin_orbit_eV_per_atom": 0.001, "band_gap_with_spin_orbit_eV": 0.0, "states_at_fermi_level_with_spin_orbit_per_eV_per_atom": 0.52, "dimensions_of_bonding": 3, "is_polar": false, "nearest_neighbours_Å": {"In–In": 3.05, "In–Sb": 3.05}, "neighbours": {"In1": "2 Sb at 3.05 Å and 6 In (2 at 3.16 and 4 at 3.27 Å)", "In2": "8 In at 3.05 to 3.27 Å [hexagonal bipyramid]", "In3": "6 In (2 at 3.05, 2 at 3.16 and 2 at 3.34 Å) and 2 Sb at 3.21 Å", "Sb": "6 In (2 at 3.05 and 4 at 3.21 Å) and 2 Sb at 3.16 Å"}, "lowest_mixture_of_other_formulas": [{"formula": "In", "space_group": "Cmce", "share_of_atoms": 0.667, "formation_energy_eV_per_atom": -0.019, "lies_below_the_elements_reference": true, "structure_is_by_analogy": true}, {"formula": "InSb", "space_group": "F-43m", "share_of_atoms": 0.333, "formation_energy_eV_per_atom": -0.249, "structure_is_from": "the Materials Project"}], "energy_above_that_mixture_meV_per_atom": 100}, "notes_on_the_results": {"notes": ["DFT reaches this structure both by itself and after a learned potential has taken the relaxation's first steps. No distortion of lower symmetry was looked for, except any that an order of spins or orbitals brings, so the crystal may be unstable against one.", "The values with spin–orbit coupling rest on a further run, with no atom moved. All the others leave it out. The coupling's change in the states at the Fermi level is only rough, above all near a band's edge, since its tetrahedra aren't corrected for the bands' curvature.", "The crystal's relaxation began in space group Amm2 with 6 atoms in the primitive cell, and ended within 0.03 Å of the higher symmetry of space group Cmmm.", "The formation energy is relative to tetragonal In and rhombohedral Sb.", "No moments survive from a start with parallel spins."]}, "run_times": {"relaxation_and_ground_state": ["The learned potential PET-MAD, first guess at the structure, which DFT may not use (6 atoms): 11 s on 4 vCPUs (Intel Xeon).", "r²SCAN single point, 4 runs (6 atoms): from 10 s (240 k-points, light settings) to 26 s (240 k-points, spin-polarised, light settings) on 4 vCPUs (Intel Xeon), summing to 84 s.", "r²SCAN relaxation, 5 runs (6 atoms): from 11 s (135 k-points, 3 steps) to 80 s (240 k-points, 7 steps) on 4 vCPUs (Intel Xeon), summing to 2.9 min.", "r²SCAN relaxation, 2 runs (6 atoms): 18 s (640 k-points, 6 steps) and 42 s (288 k-points, 17 steps) on 16 vCPUs (Intel Xeon).", "r²SCAN single point with band energies (6 atoms, 320 k-points, bands at 264 k-points): 11 s on 16 vCPUs (Intel Xeon).", "r²SCAN single point with density of states (6 atoms, 135 k-points, 1,080-point k-mesh for the density of states): 21 s on 4 vCPUs (Intel Xeon).", "r²SCAN+SOC single point with density of states (6 atoms, 135 k-points, 1,080-point k-mesh for the density of states): 35 s on 16 vCPUs (Intel Xeon).", "Together these used 48 vCPU-minutes."]}}